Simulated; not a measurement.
{"formula": "Ti2O3", "space_group": "Immm", "property": "orbital make-up of the electronic states", "method": {"name": "r²SCAN+U (U = 1.4 eV on Ti), with Löwdin's projections of the states", "program": "our DFT code", "known_error": "In our tests on eleven compounds of Cr to Ni, VASP's U, which acts on other orbitals than our DFT code's, gave the d states 1 to 9 points more of the valence edge, in one made the lowest empty state another band's, and moved the d states' centre up by up to 0.4 eV and the anion's p down by up to 0.6 in the five where those were compared, while another choice of orbitals often changes a share by 10 to 60% of itself."}, "notes": ["Our DFT code projects the states on free atoms' orbitals, made orthogonal by Löwdin's method, and our own script averages over energy, so counts and shares are approximate.", "A shell's centre is the mean energy of the middle 80% of its filled states, over all its element's atoms, and its marks are the means around their 10% and 90% points. Its count includes its share of the bonds, so a formally empty shell has one too.", "What a shell has below the lowest energy that is counted, as in the 2s bands of N, O and F, is left out, so its count can be short.", "Energies are from the valence-band top, and states are counted down to −12 eV. A shell may have gaps between its marks, so its centre is a mean and needn't be a level. Weight in a distant band can pull a mark far out, and the centre too.", "The U lowers the filled states of the shell that it acts on and raises the empty ones, so these figures depend on its size.", "The shares of the highest filled and the lowest empty state are means over any states that are degenerate with them. Those within 0.3 eV can differ, since a flatter band nearby can outweigh that state.", "The rest of the states lies in shells that aren't named, such as most elements' outer s, or in no orbital, as between the atoms. Most metals' empty p shells aren't projected on, so their neighbours' counts and shares take in part of that weight.", "The remaining notes are on the crystal's structure and ground state.", "r²SCAN+U can choose the wrong magnetic order, or give one to a crystal that really has none.", "A U can give moments to a compound with one d electron that really has none, as it does the metal SrVO₃, and VO₂, whose ions really pair."], "caution": "The crystal's structure or ground state is in some doubt; see the notes after the results.", "values": {"filled_shells": {"Ti 3d": {"electrons_per_atom": 2.1, "centre_eV": -3.87, "lower_mark_eV": -6.9, "upper_mark_eV": -0.2}, "O 2p": {"electrons_per_atom": 5.0, "centre_eV": -5.43, "lower_mark_eV": -7.0, "upper_mark_eV": -4.0}}, "shares_within_0.3_eV_of_the_valence_band_top_percent": {"Ti 3d": 84, "O 2p": 15, "the rest": 2}, "shares_within_0.3_eV_of_the_conduction_band_bottom_percent": {"Ti 3d": 92, "O 2p": 7, "the rest": 1}, "shares_of_the_highest_filled_state_percent": {"Ti 3d": 86, "O 2p": 12, "the rest": 2}, "shares_of_the_lowest_empty_state_percent": {"Ti 3d": 93, "O 2p": 6, "the rest": 1}}, "structure": {"cell": {"a": 3.062, "b": 3.835, "c": 9.599}, "sites": [["Ti", "4i", 0, 0, 0.147], ["O", "2b", 0, 0.5, 0.5], ["O", "4j", 0.5, 0, 0.3042]], "relaxed_in": "r²SCAN+U (U = 1.4 eV on Ti)", "starting_structure": "a calculated one from the Open Quantum Materials Database"}, "ground_state": {"method": "r²SCAN+U", "program": "our DFT code", "energy_above_hull_meV_per_atom": 0, "magnetic_order": "antiferromagnetic"}, "notes_on_the_results": {"notes": ["The remaining notes are on the crystal's structure and ground state.", "The electrons with a U may settle in several states, and this is the lowest that a search found in this cell."]}, "run_times": {"this_property": ["Our DFT code, r²SCAN+U single point with density of states (20 atoms, 120 k-points, 810-point k-mesh for the density of states, spin-polarised): 59 s on 16 vCPUs (AMD EPYC)."]}}